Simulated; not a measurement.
{"formula": "BaAg", "space_group": "Pnma", "property": "relaxed structure and formation energy", "method": {"name": "r²SCAN", "program": "dft", "known_error": "On alloys and other crystals with few anions or none in our tests, it missed measured formation enthalpies by 0.05 eV per atom and volumes by 1.5% on average."}, "notes": ["A learned potential took the relaxation's first steps, and DFT finished it. No distortion of lower symmetry was looked for, except any that an order of spins or orbitals brings, so the crystal may be unstable against one.", "The hull is built from a list of measured and predicted phases of these elements, in the same method. Most of those were relaxed by a learned potential and then loosely by DFT, which in a few left the potential's cell as it was.", "In our tests the cohesive energies of 22 transition metals missed by 0.4 eV per atom on average, and a compound carries its elements' errors in proportion.", "The states at the Fermi level are averaged over about 0.1 eV.", "The formation energy is relative to bcc Ba and fcc Ag.", "The relaxed crystal is itself among the listed phases, one from the Materials Project."], "values": {"formation_energy_eV_per_atom": -0.267, "energy_above_hull_meV_per_atom": 0, "cohesive_energy_eV_per_atom": 2.72, "band_gap_eV": 0.0, "states_at_fermi_level_per_eV_per_atom": 0.66, "unenhanced_sommerfeld_coefficient_mJ_per_K2_per_mol_of_atoms": 1.57, "density_g_per_cm3": 5.63, "volume_Å3_per_atom": 36.14, "magnetic_order": "none", "dimensions_of_bonding": 3, "is_polar": false, "nearest_neighbours_Å": {"Ag–Ag": 2.96, "Ba–Ag": 3.46}, "neighbours": {"Ba": "7 Ag at 3.46 to 3.68 Å and 6 Ba (4 at 4.32 and 2 at 4.39 Å)", "Ag": "2 Ag at 2.96 Å (114° apart) and 7 Ba at 3.46 to 3.68 Å"}, "lowest_mixture_of_other_formulas": [{"formula": "Ba5Ag6", "space_group": "Cmmm", "share_of_atoms": 0.55, "formation_energy_eV_per_atom": -0.263, "structure_is_from": "Alexandria"}, {"formula": "Ba5Ag4", "space_group": "Pnma", "share_of_atoms": 0.45, "formation_energy_eV_per_atom": -0.224, "structure_is_by_analogy": true}], "energy_above_that_mixture_meV_per_atom": -21}, "measured": ["Measured at an unlisted temperature: a = 8.657 Å, b = 4.982 Å and c = 6.651 Å (Merlo and Fornasini, Acta Crystallographica B, 1981; COD 2105337). The relaxed volume is 0.8% larger. In the measured cell, the relaxed fractional coordinates put every atom within 0.12 Å of its measured place.", "Measured: density 5.68 g/cm³ (FeB type, X-ray diffraction).", "Measured: volume 35.86 Å³/atom (diffraction)."], "structure": {"cell": {"a": 8.749, "b": 4.976, "c": 6.642}, "sites": [["Ba", "4c", 0.1814, 0.25, 0.1308], ["Ag", "4c", 0.033, 0.25, 0.6129]], "relaxed_in": "r²SCAN", "before_relaxation": {"source": "a measured one from the Crystallography Open Database", "space_group": "Pnma", "cell": {"a": 8.657, "b": 4.982, "c": 6.651}, "sites": [["Ba", "4c", 0.18, 0.25, 0.129], ["Ag", "4c", 0.033, 0.25, 0.631]]}}, "notes_on_the_results": {"notes": ["Another structure of this formula, in space group Pnma too, lies 3 meV per atom above the crystal, which counts as a tie, and has nearly the same volume.", "No lower state came from starting with parallel or opposed spins."]}, "run_times": {"relaxation_and_ground_state": ["r²SCAN single point, 9 runs (8 atoms): from 13 s (36 k-points, spin-polarised) to 2.1 min (120 k-points, spin-polarised, light settings) on 4 vCPUs (AMD EPYC), summing to 6.4 min.", "r²SCAN single point, 2 runs (16 atoms, 60 k-points, spin-polarised, light settings): 27 to 32 s each on 16 vCPUs (AMD EPYC).", "r²SCAN relaxation, 2 runs (8 atoms): 27 s (144 k-points, 8 steps) and 63 s (280 k-points, 6 steps) on 16 vCPUs.", "r²SCAN single point with band energies (8 atoms, 160 k-points, bands at 170 k-points): 14 s on 16 vCPUs (AMD EPYC).", "Together these used 69 vCPU-minutes."]}}